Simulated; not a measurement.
{"formula": "La2PdPt3Zn4", "space_group": "P-4m2", "property": "Bader charges", "method": {"name": "r²SCAN, with Bader's analysis of the density", "program": "our DFT code", "known_error": "In our tests on over 100 crystals, our DFT code's and VASP's mean charges of an element differed by 0.01 e in the median, and by about 0.3 e at most, in perchlorates, where our DFT code's match a calculation with all the electrons."}, "notes": ["Sites are numbered by element in the order of the structure's list, and are given only where an element's atoms differ by 0.05 e or more.", "A Bader charge is not an oxidation state: in a salt it's usually smaller, and in an alloy it also counts how the atoms share the space.", "Our own script averages the atoms' charges, and gives any maximum of the density on a bond between two like atoms of a non-metal or metalloid to those atoms.", "Electrons between the atoms, as in an electride, count as an atom's unless the density has a maximum there.", "The values leave out spin–orbit coupling."], "values": {"mean_charges_e": {"La": 1.68, "Pd": -0.55, "Pt": -1.29, "Zn": 0.27}, "charges_of_unlike_sites_e": {"Pt1": -1.04, "Pt2": -1.42, "Zn1": 0.31, "Zn2": 0.31, "Zn3": 0.23}, "mean_basin_volumes_Å3": {"La": 21.4, "Pd": 19.6, "Pt": 24.9, "Zn": 13.7}}, "structure": {"cell": {"a": 4.236, "c": 10.705}, "sites": [["La", "2g", 0, 0.5, 0.2475], ["Pd", "1a", 0, 0, 0], ["Pt", "1b", 0.5, 0.5, 0], ["Pt", "2g", 0, 0.5, 0.6375], ["Zn", "1c", 0.5, 0.5, 0.5], ["Zn", "1d", 0, 0, 0.5], ["Zn", "2g", 0, 0.5, 0.8723]], "relaxed_in": "r²SCAN", "starting_structure": "a calculated one from the Alexandria database"}, "ground_state": {"method": "r²SCAN", "program": "our DFT code", "energy_above_hull_meV_per_atom": 26, "magnetic_order": "none"}, "run_times": {"this_property": ["Our DFT code, r²SCAN single point with Bader charges (10 atoms, 432 k-points): 40 s on 4 vCPUs (AMD EPYC)."]}}